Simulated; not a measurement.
{"fragment": "N", "formula": "N", "covered_by": "NH*, 14 in the cell, or 12.5 a nm²", "face": "Mo(110)", "about": "Part of a network of reactions for the thermal atomic layer deposition of Mo on itself. The slab was cut from the crystal at rev-vdW-DF2's lattice (a = 3.149 Å), and is 6.7 Å thick, with its lowest 50% of atoms held. In rev-vdW-DF2's tests of this slab with Cl, CO and an adatom, a finer k-mesh than the energies' moved an energy of adsorption by up to 0.03 eV (1.5%), a wider cell (where the site was the same) by 0.02 eV (0.8%), and more held layers by 0.02 eV (0.9%), where the percentages are of those energies' mean size. ", "method": "Plane-wave PAW DFT in our DFT code. rev-vdW-DF2 made the structures and vibrations, from starts that learned potentials proposed, and r²SCAN+rVV10, optB88-vdW and RPBE are single points on those structures. optB88-vdW is close kin to rev-vdW-DF2, so their agreement shows little. RPBE has no dispersion, so it binds large fragments too weakly, to the slab and to each other. A star marks what is adsorbed. Energies are electronic, with no zero-point energy unless they say so. PET-MAD ran with D3 dispersion. The slab is Mo64, with its lowest 32 atoms held, in a cell of 1.12 nm² by 22.5 Å, with a dipole correction. Its k-mesh is 2×2 shifted for structures and 3×3 for energies, which are extrapolated from a Gaussian smearing of 0.2 eV. Each energy had a search for lower electronic states. rev-vdW-DF2's also tested for a magnet, and the other methods have spin only where it found one. In a bond or a structure the slab's atoms are marked (s) and the layer's (l), and z is from the slab's highest atom under the layer alone. Atoms count as bonded within 1.22 times the sum of their covalent radii plus 0.1 Å, and hollows of different stacking aren't told apart. Wavenumbers are with the slab held still, so by the reduced mass the stretch of a bond to one of its atoms is too low, by up to about half where that atom is much the lighter. The layer is held still too, so the stretch of a heavy atom's bond to one of its light atoms can be several times too low. The layer's copies are spectators, and whatever the equation names is added to them. Every structure has that same count, which stay whole on the slab but are arranged anew, and its energy is taken against the layer alone, as its own search arranged it, which needn't be the lowest way. What is added can squeeze the spectators into the rest of a small cell, which can cost more than on a wide face at this coverage. Only a metal atom that is added, bare or in a complex, may bond to spectators, and not if one of its ligands is their like. Any other bond to one counts as another species, and so as another step. Whether such a layer would form, or last at a process's temperature, isn't tested here.", "the_layer_alone_in_rev-vdW-DF2": {"copies_by_their_bonds": {"N to 3 Mo": 10, "N to 4 Mo": 4}}, "known_errors": ["Against 9 binding energies of H, O and small molecules on Ru, Rh and Ir, derived from measurements, the mean absolute error was 0.33 eV (29% of the mean size) in rev-vdW-DF2, 0.49 (43%) in r²SCAN+rVV10, 0.33 (29%) in optB88-vdW and 0.29 (25%) in RPBE. In rev-vdW-DF2, all of them were too strong. RPBE's error is mostly that of NH₃ and two alkanes, which it binds too weakly or not at all. In rev-vdW-DF2, 7 differences between them of over 0.2 eV (0.61 on average) were 25% off, and 100% had the right sign. So rev-vdW-DF2 missed our pass mark (0.2 eV and 25%, with differences under 50% off and 85% right in sign). Trends between faces are barely tested. No measured case had a halogen, a precursor or a large ligand, or was on Mo or a compound.", "That check is of clean faces. Among spectators only two values were checked, water's binding among O on Ru and CO's barrier to burning among O on Rh (with 0.44 of a layer, against the measured 0.5), and the mean absolute error was 0.18 eV (20% of the mean size) in rev-vdW-DF2, 0.33 (37%) in r²SCAN+rVV10, 0.18 (21%) in optB88-vdW and 0.27 (30%) in RPBE. These are too few for a pass.", "A lower arrangement may exist. A fragment that is no step's reactant has seldom had such a start.", "Of 161 random states and tops on covered faces, a search twice as long from another seed found one lower by over 0.1 eV for 29 (18%), by 1.12 eV at most, and only a higher one for 25. It found one for 1 of the 2 that had none.", "In 14 random cases with no spin in the narrower cells, VASP's r²SCAN+rVV10 gave the saddles' heights over their two ends within 0.008 eV of this program's on average (1.0% of their mean size), and 0.04 eV at worst."], "search": "The learned potential PET-MAD relaxed 56 starts, and then 32 changes to the lowest. Some were set aside, as it bonded to a spectator (2 starts). Another learned potential relaxed the lowest again. DFT relaxed 5 of the proposed structures.", "reaction": "NH3(g) → N* + 1.5 H2(g)", "its_energy_eV": {"covered": {"rev-vdW-DF2": -0.37, "r²SCAN+rVV10": -0.32, "optB88-vdW": -0.37, "RPBE": 0.25, "range": "0.62 eV, 189% of their mean size (0.05 eV without RPBE)", "signs": "differ, but only by RPBE's"}, "clean": {"rev-vdW-DF2": -0.95, "r²SCAN+rVV10": -0.95, "optB88-vdW": -1.01, "RPBE": -0.59}}, "rise_from_the_clean_face_eV": {"rev-vdW-DF2": 0.57, "r²SCAN+rVV10": 0.63, "optB88-vdW": 0.64, "RPBE": 0.83, "range": "0.26 eV, 39% of their mean size (0.07 eV without RPBE)", "signs": "agree"}, "in_rev-vdW-DF2": {"bonded": "N to 5 Mo", "bonded_on_the_clean_face": "N to 3 Mo", "bonds_to_the_slab_Å": {"N1–Mo(s)": [1.97, 2.01, 2.03, 2.06, 2.19]}, "bader_charge_e": -1.43, "work_function_eV": {"the_layer_alone": 2.8, "with_it": 2.79}, "wavenumbers_cm-1": "310 661 725", "to_the_nearest_spectators_Å": ["N1–N(l) 2.68", "N1–N(l) 2.91", "N1–N(l) 2.94"], "structure_Å": "N1 0.00 0.00 -0.29; Mo(s) -0.01 0.05 -2.48; Mo(s) -0.84 -1.83 -0.07; Mo(s) -1.85 0.88 -0.10; Mo(s) 1.78 -0.92 -0.41; Mo(s) 0.83 1.78 -0.29; N(l) -2.13 -0.76 1.15; N(l) -0.77 2.59 0.80; N(l) 1.08 -2.52 0.77"}, "run_times": ["a search for a fragment's layers with the learned potential PET-MAD (100 atoms): 1,037 s on 16 vCPUs (AMD EPYC).", "anneals by molecular dynamics, and relaxations with a learned potential, and not DFT (92 atoms): 89 s on one shared H100.", "relaxations with a learned potential, and not DFT, 2 runs (92 to 93 atoms): 1 s each on one shared H100.", "rev-vdW-DF2 relaxation of a slab in our DFT code, 9 runs (92 to 93 atoms): 44 to 104 s each on 16 vCPUs (AMD EPYC).", "rev-vdW-DF2 single point on a slab in our DFT code, with a search for lower electronic states, 3 runs (92 to 93 atoms): 23 to 407 s each on 16 vCPUs (AMD EPYC).", "a search for a fragment's poses with the learned potential PET-MAD (65 atoms): 31 s on 16 vCPUs (AMD EPYC).", "a search for a fragment's poses among spectators with the learned potential PET-MAD (93 atoms): 212 s on 16 vCPUs (AMD EPYC).", "r²SCAN+rVV10 single point on a slab in our DFT code, with a search for lower electronic states, 2 runs (92 to 93 atoms): 138 to 220 s each on 16 vCPUs (AMD EPYC).", "optB88-vdW single point on a slab in our DFT code, with a search for lower electronic states, 2 runs (92 to 93 atoms): 47 to 62 s each on 16 vCPUs (AMD EPYC).", "RPBE single point on a slab in our DFT code, with a search for lower electronic states, 2 runs (92 to 93 atoms): 36 to 63 s each on 16 vCPUs (AMD EPYC).", "rev-vdW-DF2 force constants of an adsorbate by finite differences in our DFT code (93 atoms): 105 s on 16 vCPUs (AMD EPYC)."]}